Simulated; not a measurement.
{"formula": "Be2C", "space_group": "Fm-3m", "property": "the elastic constants, and the bulk, shear and Young's moduli", "method": {"name": "small strains, starting from the crystal as relaxed in revPBE+D3", "program": "our DFT code", "run_in": "revPBE+D3", "as_run": ["Our DFT code strained the relaxed crystal, in revPBE+D3."], "in_general": "The cell is strained slightly along each independent direction, its atoms are relaxed, and the elastic constants are read from the stresses, in the ground state's own method and magnetic order. The moduli are Hill's means for a dense polycrystal at 0 K. They say how a perfect crystal gives at first, and nothing of when it yields or breaks. Our DFT code, VASP or ABINIT gives the forces and stresses, and our own scripts fit the constants to them. Outside our DFT code they also relax the atoms, and they correct VASP's stress for its cutoff."}, "notes": ["Our DFT code strained the relaxed crystal, in revPBE+D3."], "values": {"bulk_modulus_in_GPa": 220, "shear_modulus_in_GPa": 267, "Young's_modulus_in_GPa": 571}, "structure": {"cell": {"a": 4.241}, "sites": [["Be", "8c", 0.25, 0.25, 0.25], ["C", "4a", 0, 0, 0]], "relaxed_in": "revPBE+D3", "starting_structure": "a measured one from the Crystallography Open Database"}, "notes_on_the_results": {"notes": ["Elastic constants in GPa (atoms relaxed under strains of about 1%): C₁₁ = 622, C₁₂ = 19.3, C₄₄ = 247.", "A polycrystal, by Hill's mean: bulk modulus 220 GPa, shear modulus 267 GPa, Young's modulus 571 GPa, Poisson's ratio 0.07."]}, "run_times": {"this_calculation": ["Our DFT code, revPBE+D3 relaxation in a fixed cell for the elastic constants, 2 runs (3 atoms, 10×10×10 k-mesh, 3 steps): 1 s each on 4 vCPUs (AMD EPYC)."]}}